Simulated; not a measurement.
{"formula": "VMnPd6", "space_group": "P4/mmm", "property": "phonon-limited electrical resistivity", "method": {"name": "Harmonic phonons and their coupling to each spin's electrons by linear response in PBEsol, without spin–orbit coupling, and then the Boltzmann equation with the spins held in the ground state's order, whose result our own script scales to the converged plasma energies", "program": "dft", "known_error": "It leaves out magnons and disorder of the spins, and in our tests it gave 0.24 to 0.79 times the measured resistivities of seven magnets that are ordered at 300 K, and Fe's current a polarisation of 21%, against 77% measured in a film (arXiv:2412.20531)."}, "notes": ["Its metals are perfectly ordered here, and a real alloy of them may not be. The resistivity is the ordered model's. Scattering by disorder is left out, and can far outweigh the phonons', so the disordered alloy's may be many times higher.", "The mesh of phonons stands for a supercell 13 Å wide.", "The resistivity that is given without an axis is the inverse of the conductivity's mean over directions, any mean free path is a mean too, and each plasma energy a root mean square.", "Magnons and disorder of the spins are left out. They add to the resistivity and mix the two spins' currents, the more so the nearer the ordering temperature is, which isn't calculated here.", "A magnet's phonons are interpolated plainly, with no correction from the mesh for the Fermi surface, which can put λ a fifth or more off.", "These numbers are for spins that are held in order, which can itself make directions differ. If the real crystal orders only below 300 K, or not at all, then at 300 K its current isn't polarised, and any disordered moments may scatter more than the phonons do.", "It's in PBEsol since we don't run r²SCAN's linear response on magnets.", "The remaining notes are on the crystal's structure and ground state.", "r²SCAN can give a metal moments that are too large, or that the real one lacks, and can choose the wrong order."], "caution": "Some of these results are doubtful; see the notes after them.", "structure": {"cell": {"a": 3.888, "c": 7.784}, "sites": [["V", "1a", 0, 0, 0], ["Mn", "1b", 0, 0, 0.5], ["Pd", "1c", 0.5, 0.5, 0], ["Pd", "1d", 0.5, 0.5, 0.5], ["Pd", "4i", 0, 0.5, 0.2448]], "relaxed_in": "r²SCAN", "starting_structure": "a calculated one from the Alexandria database"}, "values": {"resistivity_300K_microohm_cm": 28, "resistivity_by_axis_300K_microohm_cm": {"a": 21, "c": 69}, "current_weighted_mean_free_path_300K_nm": 8.3, "size_of_the_currents_spin_polarisation_percent": 0, "carriers_by_spin": {"each": {"plasma_energy_eV": 2.1, "states_at_fermi_level_per_eV_per_atom": 0.3, "electron_phonon_coupling_lambda": 0.2, "transport_electron_phonon_coupling": 0.22}}}, "ground_state": {"method": "r²SCAN", "program": "dft", "energy_above_hull_meV_per_atom": 0, "magnetic_order": "antiferromagnetic"}, "notes_on_the_results": {"notes": ["The values aren't for the structure given, but for the one to which it relaxes again in PBEsol, where its volume is 3.5% smaller. The moments within its atoms' spheres are 26% below the ground state's.", "The two spins conduct alike along every direction, so the current isn't polarised.", "Any mean free path isn't scaled to the converged plasma energies, and its convergence wasn't checked. With an eighth of the points on the mesh for the Fermi surface, the resistivity differs by up to 4%. For a spin that carries much of the current, the density of states on the mesh for the Fermi surface is 4% below the converged one, so λ is probably about as much too low. The phonons' own mesh wasn't refined. At q = (0, 0, 0.5), q = (0.25, 0.25, 0.5) and q = (0.5, 0, 0.5) in the reciprocal axes of the cell that is given, where a distortion would double the magnetic cell, the phonons are merely interpolated, so an instability there could be missed."]}, "run_times": {"this_property": ["PBEsol single point, 2 runs (16 atoms, spin-polarised): 15 s (36 k-points) and 71 s (392 k-points) on 4 vCPUs (Intel Xeon).", "PBEsol relaxation (16 atoms, 150 k-points, spin-polarised, 6 steps): 18 s on 16 vCPUs (Intel Xeon).", "PBEsol DFPT electron–phonon coupling with its ground state and Boltzmann resistivity (16 atoms, 64 k-points, 8-point q-mesh, 1,728-point fine k- and q-mesh, spin-polarised): 87 min on 60 vCPUs (Intel Xeon).", "Together these used 87 vCPU-hours."]}}